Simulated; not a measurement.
{"formula": "Ti2FeRh", "space_group": "P4/mmm", "property": "optical response and colour of a metal", "method": {"name": "r²SCAN", "program": "dft", "known_error": "In our tests on 21 metals, its reflectance near 633 nm missed the measured one by 4 percentage points in the median, but by 19 to 28 in copper, TiN and AuAl₂, and in an earlier test by 38 in VN."}, "notes": ["The spectrum is that of independent particles, without local fields or spin–orbit coupling. The free electrons' damping isn't calculated, but taken as 0.1 eV. The transitions between bands are smeared by 0.1 eV, and their lifetimes, which would smooth peaks and dips, are left out.", "A reflectance is a flat surface's at normal incidence, and the colour is that of its mirror reflection in daylight. They and ε are means over polarisations. The film is free-standing and has that mean ε, and the sunlight is AM1.5G. The sphere is far smaller than the wavelength, and a value for a range is a mean over photon energy. The dip is the lowest clear local minimum from 390 to 750 nm, and its place is only rough.", "These are the figures of the magnetic order that is given, and can change much with that order. The plasma energy and colour can be far off if the moments are false.", "The lowest plasmon is taken as the first energy at which ε₁ rises through zero with an ε₂ under 2, or under 5 if that zero is sharp. The strongest peak of energy loss can lie far higher. Over 8 eV ε₁ often grazes zero, so the plasmon can be many eV wide, and another zero could have counted. Its energy hasn't been tested against measurement.", "The remaining notes are on the crystal's structure and ground state.", "r²SCAN puts the magnetic metals Cr, Fe and Co too low in energy beside many of their compounds, so one that has been made can seem unstable, most of all where that element is among its competing phases.", "r²SCAN can give a metal moments that are too large, or that the real one lacks, and can choose the wrong order."], "caution": "The crystal's structure or ground state is in some doubt; see the notes after the results.", "values": {"unscreened_plasma_energy_of_free_electrons_eV": 4.9, "least_unscreened_plasma_energy_over_polarisations_eV": 4.82, "polarisation_of_plasmon_and_onset": "none, as they are those of the mean ε", "lowest_plasmon_eV": 13.19, "interband_onset_eV": null, "reflectance_percent": {"450 nm": 48, "550 nm": 52, "633 nm": 57, "650 nm": 57}, "permittivity_at_633_nm": {"ε1": -0.45, "ε2": 24}, "dip_in_reflectance": {"wavelength_nm": 490, "reflectance_percent": 47}, "interband_ε2": {"0.5 eV": 43, "0.75 eV": 35, "1 eV": 30, "1.25 eV": 29, "1.5 eV": 29, "2 eV": 23, "3 eV": 19, "5 eV": 11}, "plasmonic_quality_−ε1/ε2_at_633_nm": 0.02, "colour_CIELAB": {"L*": 77, "a*": 3, "b*": 5, "C*": 6}, "sunlight_absorbed_by_an_opaque_piece_percent": 42, "daylight_through_a_10_nm_film_percent": 23, "width_of_hyperbolic_range_eV": 0.0, "absorption_of_a_small_sphere_in_water_um2_per_um3": {"400 to 700 nm": 12, "700 to 1350 nm": 4.6}, "mean_interband_ε2_from_800_to_2500_nm": 32}, "structure": {"cell": {"a": 4.31, "c": 3.046}, "sites": [["Ti", "2e", 0, 0.5, 0.5], ["Fe", "1a", 0, 0, 0], ["Rh", "1c", 0.5, 0.5, 0]], "relaxed_in": "r²SCAN", "starting_structure": "a calculated one from the Alexandria database"}, "ground_state": {"method": "r²SCAN", "program": "dft", "energy_above_hull_meV_per_atom": 37, "magnetic_order": "ferromagnetic"}, "notes_on_the_results": {"notes": ["The free electrons' plasma energy is 4.90 eV (4.8 across c and 5.0 along c). The mean ε₁ first rises through zero at 1.07 eV, but with an ε₂ of 31 that is too damped to count as a plasmon. The lowest zero that is sharp, or has little loss, is the plasmon at 13.19 eV.", "Up to 8 eV, the mean ε₂ of the transitions between bands has a local peak of 24 at 3.5 eV. It is already over 1 at 0.3 eV, the lowest energy that is looked at, so no onset is given. A clear window, in which it stays under 1 just above the plasmon, is looked for only where the plasmon lies under 5 eV.", "At 633 nm, by axis, ε is 0.58 + 23i across c and −2.5 + 27i along c. Depending on the polarisation, it reflects 55% across c and 60% along c, a contrast of 5 points.", "The absorption of a small sphere of it in water has no strong, clear peak between 0.5 and 5 eV, but rises to 44 μm² per μm³ by 5 eV. The sphere's plasmon needs ε₁ near −3.5 and a small ε₂.", "From 1.85 eV to 2.41 eV, ε₁ is negative for one polarisation and positive for another, and that is the widest of several such stretches. But to count as hyperbolic it has to be larger in size than ε₂ in both, and no such range is 0.05 eV wide. Within that stretch it comes nearest at 2.28 eV, where ε is 3.1 + 18i across c and −2.8 + 17i along c.", "The remaining notes are on the crystal's structure and ground state.", "The crystal lies 37 meV per atom above another structure of this formula, one from Alexandria in space group P4/mmm too but with its atoms arranged differently."]}, "run_times": {"this_property": ["r²SCAN single point with independent-particle optics (4 atoms, 3,630 k-points, 1,815-point k-mesh for the optics, 70 bands, k·p interpolation between the k-points, spin-polarised): 3.0 min on 4 vCPUs (Intel Xeon)."]}}